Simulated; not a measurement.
{"formula": "Sc7C2Sb3", "space_group": "Cmmm", "property": "relaxed structure and formation energy", "method": {"name": "r²SCAN", "program": "dft", "known_error": "On compounds other than oxides and halides in our tests, it missed measured formation enthalpies by 0.06 eV per atom and volumes by 1.6% on average. Its competing phases and elements may have used any of our builds. Put on one zero, their energies agreed within 0.13 meV per atom in nine of ten, but about one magnetic run in fifty ended in another state."}, "notes": ["A learned potential took the relaxation's first steps, and DFT finished it. No distortion of lower symmetry was looked for, except any that an order of spins or orbitals brings, so the crystal may be unstable against one.", "The values with spin–orbit coupling rest on a further run, with no atom moved and the spins started along c. All the others leave it out.", "The hull is built from a list of measured and predicted phases of these elements, in the same method. Most of those were relaxed by a learned potential and then loosely by DFT, which in a few left the potential's cell as it was.", "In our tests the cohesive energies of 22 transition metals missed by 0.4 eV per atom on average, and a compound carries its elements' errors in proportion.", "The states at the Fermi level are averaged over about 0.1 eV.", "A label such as Sc1 counts that element's sites, in the structure's order.", "The formation energy is relative to hcp Sc (ferromagnetic in r²SCAN, unlike the real metal; the moments lower that metal by about 40 meV per Sc atom), graphite and rhombohedral Sb.", "Our list of phases has no other structure of this formula, so none was compared.", "r²SCAN can give a metal moments that are too large, or that the real one lacks, and can choose the wrong order."], "values": {"formation_energy_eV_per_atom": -0.896, "energy_above_hull_meV_per_atom": 56, "cohesive_energy_eV_per_atom": 5.15, "band_gap_eV": 0.0, "states_at_fermi_level_per_eV_per_atom": 0.44, "unenhanced_sommerfeld_coefficient_mJ_per_K2_per_mol_of_atoms": 1.04, "density_g_per_cm3": 5.0, "volume_Å3_per_atom": 19.49, "magnetic_order": "antiferromagnetic", "kind_of_order_is_decided_in_this_method": true, "net_moment_μB_per_formula_unit": 0.0, "formation_energy_with_spin_orbit_eV_per_atom": -0.895, "band_gap_with_spin_orbit_eV": 0.0, "states_at_fermi_level_with_spin_orbit_per_eV_per_atom": 0.44, "dimensions_of_bonding": 3, "is_polar": false, "nearest_neighbours_Å": {"Sc–C": 2.22, "Sc–Sb": 3.07}, "neighbours": {"Sc1, Sc3 and Sc4": "2 C at 2.22 to 2.27 Å (179 to 180° apart), 4 Sb at 3.07 to 3.20 Å and 8 Sc at 3.16 to 3.26 Å", "Sc2": "1 C at 2.35 Å, 6 Sb (4 at 3.17 and 2 at 3.51 Å) and 6 Sc (2 at 3.22, 2 at 3.26 and 2 at 3.35 Å)", "C": "6 Sc at 2.22 to 2.35 Å [CSc₆ octahedron]", "Sb1": "12 Sc (4 at 3.16, 4 at 3.17 and 4 at 3.20 Å) [cuboctahedron]", "Sb2": "10 Sc at 3.07 to 3.51 Å"}, "shortest_distances_of_other_pairs_Å": {"Sb–Sb": 3.72}, "lowest_mixture_of_other_formulas": [{"formula": "Sc4CSb2", "space_group": "I4/mmm", "share_of_atoms": 0.583, "formation_energy_eV_per_atom": -0.993, "structure_is_from": "OQMD"}, {"formula": "Sc3CSb", "space_group": "Pm-3m", "share_of_atoms": 0.417, "formation_energy_eV_per_atom": -0.895, "structure_is_from": "OQMD"}], "energy_above_that_mixture_meV_per_atom": 56}, "structure": {"cell": {"a": 4.497, "b": 23.415, "c": 4.443}, "sites": [["Sc", "2a", 0, 0, 0], ["Sc", "4i", 0, 0.197, 0], ["Sc", "4i", 0, 0.4036, 0], ["Sc", "4j", 0, 0.0972, 0.5], ["C", "4i", 0, 0.0967, 0], ["Sb", "2c", 0.5, 0, 0.5], ["Sb", "4j", 0, 0.3132, 0.5]], "relaxed_in": "r²SCAN", "before_relaxation": {"source": "a calculated one from the Alexandria database", "space_group": "Cmmm", "cell": {"a": 4.51, "b": 23.415, "c": 4.458}, "sites": [["Sc", "2a", 0, 0, 0], ["Sc", "4i", 0, 0.195, 0], ["Sc", "4i", 0, 0.4045, 0], ["Sc", "4j", 0, 0.0971, 0.5], ["C", "4i", 0, 0.0981, 0], ["Sb", "2c", 0.5, 0, 0.5], ["Sb", "4j", 0, 0.3117, 0.5]]}}, "run_times": {"relaxation_and_ground_state": ["The learned potential PET-MAD, first guess at the structure, which DFT may not use (12 atoms): 17 s on 4 vCPUs (AMD EPYC).", "r²SCAN single point, 2 runs (12 atoms): 16 s (48 k-points, spin-polarised) and 16 s (243 k-points, light settings) on 4 vCPUs (AMD EPYC).", "r²SCAN single point, 20 runs (spin-polarised): from 11 s (12 atoms, 200 k-points, light settings) to 2.7 min (48 atoms, 100 k-points, light settings) on 16 vCPUs (AMD EPYC), summing to 11 min.", "r²SCAN relaxation, 2 runs (spin-polarised): 25 s (12 atoms, 160 k-points, 6 steps) and 2.1 min (24 atoms, 216 k-points, 4 steps) on 16 vCPUs (AMD EPYC).", "r²SCAN single point with band energies (24 atoms, 216 k-points, bands at 116 k-points, spin-polarised): 94 s on 16 vCPUs (AMD EPYC).", "r²SCAN single point with density of states (24 atoms, 50 k-points, 400-point k-mesh for the density of states, spin-polarised): 48 s on 16 vCPUs (AMD EPYC).", "r²SCAN+SOC single point with density of states (24 atoms, 50 k-points, 400-point k-mesh for the density of states): 2.5 min on 16 vCPUs (AMD EPYC).", "Together these used 5.0 vCPU-hours."]}}